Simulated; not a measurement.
{"formula": "Sc6Cu2Zn", "space_group": "Immm", "property": "electric field gradients and quadrupole couplings", "method": {"name": "r²SCAN", "program": "dft", "known_error": "In our tests on 74 crystals, 83 quadrupole couplings of various elements lay typically 10% from the measured ones, and within 25% four times in five, though small ones can be far off."}, "notes": ["The gradients are for atoms at rest. Vzz is the tensor's principal value of largest size. A coupling is the size of eQVzz/h, for the isotope's tabulated quadrupole moment Q (Stone, IAEA, INDC(NDS)-0833, 2021). A site's number counts its element's sites in the structure's order."], "caution": "Some of these results are doubtful; see the notes after them.", "structure": {"cell": {"a": 8.837, "b": 8.971, "c": 9.187}, "sites": [["Sc", "8l", 0, 0.2148, 0.1758], ["Sc", "8m", 0.2998, 0, 0.2394], ["Sc", "8n", 0.3184, 0.276, 0], ["Cu", "4e", 0.1406, 0, 0], ["Cu", "4i", 0, 0, 0.3715], ["Zn", "2b", 0, 0.5, 0.5], ["Zn", "2d", 0.5, 0, 0.5]], "relaxed_in": "r²SCAN", "starting_structure": "a calculated one from the Alexandria database"}, "values": {"sites": {"Sc1": {"Vzz_1e21_V_per_m2": 0.85, "asymmetry": 0.97, "isotope": "45Sc", "quadrupole_coupling_size_MHz": 4.5, "highest_NQR_line_MHz": 0.868}, "Sc2": {"Vzz_1e21_V_per_m2": -2.1, "asymmetry": 0.75, "isotope": "45Sc", "quadrupole_coupling_size_MHz": 11.2, "highest_NQR_line_MHz": 2.25}, "Sc3": {"Vzz_1e21_V_per_m2": -3.08, "asymmetry": 0.44, "isotope": "45Sc", "quadrupole_coupling_size_MHz": 16.4, "highest_NQR_line_MHz": 3.44}, "Cu1": {"Vzz_1e21_V_per_m2": 8.4, "asymmetry": 0.73, "Vzz_axis": "along c", "isotope": "63Cu", "quadrupole_coupling_size_MHz": 44.7, "highest_NQR_line_MHz": 24.3}, "Cu2": {"Vzz_1e21_V_per_m2": -2.74, "asymmetry": 0.16, "Vzz_axis": "along a", "isotope": "63Cu", "quadrupole_coupling_size_MHz": 14.6, "highest_NQR_line_MHz": 7.32}, "Zn1": {"Vzz_1e21_V_per_m2": 2.76, "asymmetry": 0.58, "isotope": "67Zn", "quadrupole_coupling_size_MHz": 8.14, "highest_NQR_line_MHz": 2.31}, "Zn2": {"Vzz_1e21_V_per_m2": 1.92, "asymmetry": 0.79, "isotope": "67Zn", "quadrupole_coupling_size_MHz": 5.67, "highest_NQR_line_MHz": 1.55}}}, "ground_state": {"method": "r²SCAN", "program": "dft", "energy_above_hull_meV_per_atom": 40, "magnetic_order": "none"}, "notes_on_the_results": {"notes": ["By Löwdin's projections, Cu1's d orbitals hold 9.66 electrons, and dxy + dx²−y² − (dxz + dyz)/2 − dz² is +0.01, with z along the axis of Vzz; Cu2's d orbitals hold 9.67 electrons, and dxy + dx²−y² − (dxz + dyz)/2 − dz² is −0.01, with z along the axis of Vzz. These counts move charge from anions to cations, so they compare only between sites with like neighbours, and to about 0.03 electron. A positive imbalance makes Vzz more positive, but uneven p orbitals, which aren't counted, often outweigh it.", "At Sc1, Sc2, Sc3, Zn1 and Zn2, a coarser mesh of k-points may change the gradient by up to a quarter, or by 0.04 × 10²¹ V/m² where it is small.", "Where the asymmetry is near 1, Vzz's sign and axis say little."]}, "run_times": {"this_property": ["r²SCAN single point with electric field gradients, 2 runs (18 atoms): 14 s (256 k-points) and 33 s (500 k-points) on 16 vCPUs (AMD EPYC).", "r²SCAN single point (18 atoms, 256 k-points): 28 s on 16 vCPUs (AMD EPYC).", "Together these used 20 vCPU-minutes."]}}